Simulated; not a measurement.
{"formula": "Tl3CoBr6", "space_group": "Cmc2_1", "property": "Bader charges", "method": {"name": "r²SCAN+U+rVV10 (U = 2.3 eV on Co), with Bader's analysis of the density", "program": "our DFT code", "known_error": "In our tests on over 100 crystals, our DFT code's and VASP's mean charges of an element differed by 0.01 e in the median, and by about 0.3 e at most, in perchlorates, where our DFT code's match a calculation with all the electrons."}, "notes": ["Sites are numbered by element in the order of the structure's list, and are given only where an element's atoms differ by 0.05 e or more.", "A Bader charge is not an oxidation state: in a salt it's usually smaller, and in an alloy it also counts how the atoms share the space.", "Our own script averages the atoms' charges, and gives any maximum of the density on a bond between two like atoms of a non-metal or metalloid to those atoms.", "Electrons between the atoms, as in an electride, count as an atom's unless the density has a maximum there.", "The values leave out spin–orbit coupling.", "The remaining notes are on the crystal's structure and ground state.", "r²SCAN+U+rVV10 can choose the wrong magnetic order, or give one to a crystal that really has none."], "caution": "The crystal's structure or ground state is in some doubt; see the notes after the results.", "values": {"mean_charges_e": {"Tl": 0.75, "Co": 1.08, "Br": -0.56}, "charges_of_unlike_sites_e": {"Tl1": 0.71, "Tl2": 0.77}, "mean_basin_volumes_Å3": {"Tl": 30.1, "Co": 14.0, "Br": 37.4}}, "structure": {"cell": {"a": 11.558, "b": 15.387, "c": 7.571}, "sites": [["Tl", "4a", 0, 0.1243, 0], ["Tl", "8b", 0.1891, 0.4012, 0.0305], ["Co", "4a", 0, 0.3134, 0.597], ["Br", "4a", 0, 0.2959, 0.2825], ["Br", "4a", 0, 0.4609, 0.7097], ["Br", "8b", 0.1732, 0.2517, 0.7225], ["Br", "8b", 0.1583, 0.0093, 0.2709]], "relaxed_in": "r²SCAN+U+rVV10 (U = 2.3 eV on Co)", "starting_structure": "a calculated one from the Alexandria database"}, "ground_state": {"method": "r²SCAN+U+rVV10", "program": "our DFT code", "energy_above_hull_meV_per_atom": 99, "magnetic_order": "ferromagnetic", "kind_of_order_is_decided_in_this_method": false}, "notes_on_the_results": {"notes": ["The basins leave out 2% of the cell, where the density is under 0.001 electrons per bohr³.", "The remaining notes are on the crystal's structure and ground state.", "The crystal's relaxation moved far from the starting structure.", "The magnetic order is undecided, since the lowest states are too close to rank with confidence.", "The crystal comes out as a metal with its U, which suits insulators: a U favours moments, and an order of charges or orbitals that would open a gap can be missed."]}, "run_times": {"this_property": ["Our DFT code, r²SCAN+U+rVV10 single point with Bader charges (20 atoms, 252 k-points, spin-polarised): 4.4 min on 16 vCPUs (Intel Xeon)."]}}